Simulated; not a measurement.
{"material": "amorphous SiO₂/largely crystalline HfO₂ with an oxide layer of 50% Dy and 50% Gd, at 3.6×10¹⁴ cations/cm²", "family": "thinner and thicker dipole layers between amorphous silica and largely crystalline hafnia", "design": {"dopant": "Dy", "codopant": "Gd", "share": 50, "cations": 4}, "added_cations_1e14_per_cm2": {"Dy": 1.81, "Gd": 1.81}, "method": "Learned potentials made this structure. NEP89 quenched the two films, and PET-MAD relaxed them, and then, with every mass set to 25 u, melted the middle of the stack at 5000 K, held it at 3200 K for 4.5 ps, cooled it to 1400 K in 9 ps and then to 100 K, and relaxed it. r²SCAN in VASP at 420 eV (PAW, Γ point, dipole correction) then relaxed it for up to 12 steps, towards 0.12 eV/Å. Atoms tagged 0 stayed where the potentials put them, and those tagged 2 moved as one body. A threshold shift is the vacuum step of a blank, which is the same stack with a layer of HfO₂, less this stack's. The learned potential is poor for open 4f shells, so it melted Y in place of Dy, and only the DFT relaxation tells the two apart. There Dy is trivalent, with its 4f electrons held in the core, so their levels are left out of the gap. The learned potential is poor for open 4f shells, so it melted Y in place of Gd, and only the DFT relaxation tells the two apart. There Gd is trivalent, with its 4f electrons held in the core, so their levels are left out of the gap. Our DFT code has no PAW file of Eu, Gd or Yb with 4f in the core, so VASP calculated these cells. The undoped ones are our DFT code's. The blank's layer has as many cations as this one. What HSE06 adds to the blank is taken from a blank with eight. No cell was tested for whether bonds still join the silica to the hafnia.", "check_against_measurements": "At this dose the method failed its check. With La, Al and Y, mean shifts from the blank were 0.165 V off, where predicting no shift gives 0.166, though the three came out in the measured order. From the stack with no layer, which wasn't the check's zero, they were 0.05 V off. The measured values were interpolated or scaled from other doses, and the other elements and quantities are unchecked at this one. Measured with Dy alone, in other stacks: about −0.25 V from a 1 nm cap, of which an unknown share reached the interface (Van Elshocht et al., Journal of Vacuum Science and Technology B 27, 209, 2009). Measured with Gd alone, in other stacks: about −0.35 V from a cap of unknown dose, though +0.11 V without the gate's silicon overlayer (Caraveo-Frescas et al., Applied Physics Letters, 2012).", "limits": "There is no silicon channel, gate metal or fixed charge, and the layer was put at the interface by hand. The potentials have no explicit long-range electrostatics. PET-MAD's energies favour large dipoles more than r²SCAN's do, so it probably exaggerates differences between layers. The slab's free faces can set its gap. The melt's height is fixed by an assumed volume for each oxide, which the added thickness mostly repeats.", "note": "This is one small glass. Its step scatters from glass to glass by 0.6 to 1.2 V, depending on the layer, so only the mean of many is a prediction. A state's shares are of its weight inside VASP's PAW spheres, and another division would give other shares.", "caution": "Some of these results are doubtful; see the notes after them.", "zero_of_the_shifts": "The blank only adds HfO₂ to HfO₂, which should shift nothing, yet its vacuum step lies 0.21 ± 0.05 V from that of the stack with no layer, for an unknown cause. So the zero of these shifts is unsure by about that much, and those from the blank were mostly more negative than the measured ones.", "threshold_shift_of_all_cells_V": {"mean": -0.305, "standard_error": 0.072, "cells": 127, "mean_from_the_stack_with_no_layer": -0.09}, "r2SCAN": {"vacuum_step_hafnia_less_silica_eV": -0.694, "slab_gap_eV": 4.071, "highest_filled_state_shares": {"O": 0.95, "Si": 0.0, "Hf": 0.05, "Gd": 0.0, "Dy": 0.0}, "lowest_empty_state_shares": {"O": 0.15, "Si": 0.0, "Hf": 0.82, "Gd": 0.01, "Dy": 0.02}, "threshold_shift_V": -0.735, "largest_force_left_eV_per_angstrom": 0.088, "dopants": {"Dy": {"effective_coordination_number": 4.31, "oxygen_bond_angstrom": 2.2, "share_of_its_oxygens_on_Si": 0.44, "share_of_its_oxygens_on_Hf": 0.67}, "Gd": {"effective_coordination_number": 4.3, "oxygen_bond_angstrom": 2.234, "share_of_its_oxygens_on_Si": 0.5, "share_of_its_oxygens_on_Hf": 0.5}}, "Si_O_Si_bridges": 43, "oxygens_on_one_Si": 10, "O_O_bonds": 0}, "structure_from_the_learned_potentials": {"cell_angstrom": [10.5, 10.5, 28.0], "elements": "O O O O O Si Si O O O O O O O Si O O Si O O O Si Si Si Si O O Si O O O Si O Si O O O O O O O Si O O O Si O Si O O Si Si O O Si O Si O O Si Si O O O Si O Si O O Si O Si O O O O Hf Hf O Hf Hf O O O O O O O O Hf O O Hf Hf O Hf O Hf Hf O O O Hf O Hf Hf O Hf O Hf O O O O Hf O Hf Hf O Hf O Hf O Hf O O O O O O O O O O O O O O O Hf Hf Hf O O Gd O O Dy O O Gd O O Dy", "tags": "0001000011000001111000010111010011111001001001101011111011010011100111102112122122111112222121222111112112221121221212221112111222121122212121121111111111", "positions_angstrom": [[8.595, 2.858, 5.22], [7.49, 2.323, 7.531], [4.572, 2.184, 7.815], [5.265, 6.52, 10.928], [8.938, 7.068, 8.472], [7.246, 3.088, 6.122], [4.482, 1.883, 6.226], [7.182, 4.684, 6.404], [9.975, 9.393, 14.378], [2.839, 2.082, 9.999], [0.291, 10.341, 7.885], [3.583, 8.041, 5.768], [9.866, 8.601, 6.179], [5.073, 6.066, 6.333], [10.054, 2.414, 5.823], [9.296, 5.709, 10.824], [2.849, 8.903, 10.45], [4.334, 1.857, 9.402], [5.384, 2.709, 10.276], [5.875, 2.416, 5.542], [7.478, 7.368, 6.37], [3.532, 6.531, 6.372], [8.811, 2.454, 8.453], [8.393, 8.9, 11.366], [6.568, 6.095, 6.907], [8.683, 3.675, 9.474], [3.174, 2.124, 12.693], [2.794, 2.505, 14.22], [2.935, 6.519, 7.893], [3.428, 4.986, 9.896], [10.207, 0.818, 5.485], [3.209, 9.513, 6.356], [4.001, 6.642, 14.355], [1.894, 7.917, 11.249], [0.857, 1.331, 11.694], [2.07, 1.159, 14.858], [9.029, 1.166, 9.387], [2.65, 5.409, 5.559], [6.499, 6.269, 8.528], [4.611, 0.28, 9.662], [4.184, 0.282, 5.981], [2.167, 3.931, 6.1], [0.74, 5.558, 9.069], [8.343, 9.506, 7.997], [10.048, 2.59, 7.433], [6.118, 7.252, 9.782], [4.545, 4.395, 12.19], [9.527, 10.202, 8.895], [7.002, 4.35, 11.416], [0.786, 3.398, 5.396], [3.997, 5.607, 11.277], [2.081, 2.342, 11.423], [9.541, 9.477, 10.332], [5.179, 8.366, 9.132], [10.074, 6.512, 9.609], [2.064, 4.099, 7.734], [3.947, 9.358, 9.342], [4.436, 9.856, 15.098], [1.741, 9.798, 5.761], [8.53, 4.25, 10.967], [8.673, 8.107, 7.203], [3.147, 9.31, 7.958], [0.582, 7.545, 10.406], [7.819, 10.185, 12.172], [10.426, 8.13, 13.503], [3.262, 2.797, 5.695], [2.335, 5.307, 8.805], [7.349, 7.985, 10.549], [9.249, 7.984, 12.381], [5.749, 3.333, 11.746], [1.444, 8.568, 12.714], [0.245, 10.005, 6.295], [3.932, 2.768, 22.713], [2.896, 4.31, 17.705], [2.664, 9.521, 18.235], [1.491, 2.767, 22.774], [5.976, 9.732, 17.001], [2.64, 4.517, 22.348], [9.14, 8.016, 20.759], [0.652, 0.896, 18.576], [0.052, 6.266, 21.249], [9.181, 9.772, 22.709], [1.442, 3.472, 14.346], [2.56, 6.86, 17.821], [3.908, 2.993, 15.276], [0.051, 9.492, 19.086], [2.742, 6.589, 11.795], [9.18, 2.771, 22.712], [6.739, 2.769, 22.766], [2.639, 1.016, 22.347], [6.42, 1.019, 20.948], [5.12, 6.246, 19.124], [7.886, 4.518, 22.34], [1.048, 4.632, 18.385], [1.49, 9.765, 22.772], [0.053, 2.768, 21.243], [9.143, 1.025, 20.756], [0.461, 2.288, 15.904], [4.224, 2.825, 17.381], [9.759, 8.116, 16.826], [4.694, 0.85, 17.104], [7.215, 10.27, 15.406], [2.639, 8.015, 22.349], [7.847, 9.398, 17.768], [8.846, 7.794, 18.63], [5.302, 6.269, 21.239], [6.416, 4.519, 20.949], [7.887, 8.018, 22.341], [5.07, 7.925, 16.947], [6.376, 4.835, 18.656], [3.892, 1.019, 20.762], [5.364, 9.532, 19.024], [6.74, 6.269, 22.765], [3.933, 9.771, 22.719], [4.056, 8.06, 18.733], [3.891, 8.023, 20.762], [1.164, 8.279, 17.459], [7.889, 1.019, 22.339], [1.168, 1.018, 20.958], [0.055, 9.766, 21.242], [0.119, 6.481, 18.922], [9.155, 10.126, 16.118], [0.467, 2.863, 19.178], [5.302, 2.768, 21.24], [9.308, 3.457, 12.158], [9.584, 1.492, 14.754], [9.64, 1.369, 17.35], [1.166, 4.519, 20.962], [1.492, 6.266, 22.78], [3.935, 6.269, 22.716], [2.261, 8.568, 15.707], [6.74, 9.769, 22.767], [0.78, 10.291, 16.717], [2.17, 1.753, 17.412], [9.137, 4.524, 20.757], [3.888, 4.522, 20.759], [9.181, 6.268, 22.72], [5.539, 4.459, 16.902], [1.168, 8.013, 20.96], [2.898, 10.492, 16.334], [5.301, 9.769, 21.243], [3.441, 8.403, 13.922], [5.456, 2.996, 19.016], [6.418, 8.02, 20.95], [9.483, 1.231, 12.596], [4.679, 9.144, 12.628], [0.261, 6.669, 14.028], [0.45, 4.821, 12.922], [0.203, 4.086, 16.734], [1.625, 3.884, 11.496], [5.946, 0.117, 13.461], [6.139, 2.182, 12.782], [7.828, 6.157, 18.401], [3.996, 5.941, 16.31]]}, "structure_after_r2SCAN": {"cell_angstrom": [10.5, 10.5, 28.0], "elements": "O O O O O Si Si O O O O O O O Si O O Si O O O Si Si Si Si O O Si O O O Si O Si O O O O O O O Si O O O Si O Si O O Si Si O O Si O Si O O Si Si O O O Si O Si O O Si O Si O O O O Hf Hf O Hf Hf O O O O O O O O Hf O O Hf Hf O Hf O Hf Hf O O O Hf O Hf Hf O Hf O Hf O O O O Hf O Hf Hf O Hf O Hf O Hf O O O O O O O O O O O O O O O Hf Hf Hf O O Gd O O Dy O O Gd O O Dy", "tags": "0001000011000001111000010111010011111001001001101011111011010011100111102112122122111112222121222111112112221121221212221112111222121122212121121111111111", "positions_angstrom": [[8.595, 2.858, 5.22], [7.49, 2.323, 7.531], [4.572, 2.184, 7.815], [5.192, 6.621, 10.886], [8.938, 7.068, 8.472], [7.246, 3.088, 6.122], [4.482, 1.883, 6.226], [7.182, 4.684, 6.404], [9.945, 9.526, 14.263], [2.806, 2.165, 9.94], [0.291, 10.341, 7.885], [3.583, 8.041, 5.768], [9.866, 8.601, 6.179], [5.073, 6.066, 6.333], [10.054, 2.414, 5.823], [9.314, 5.73, 10.805], [2.88, 8.872, 10.4], [4.311, 1.903, 9.399], [5.349, 2.782, 10.259], [5.875, 2.416, 5.542], [7.478, 7.368, 6.37], [3.532, 6.531, 6.372], [8.811, 2.454, 8.453], [8.374, 8.891, 11.348], [6.568, 6.095, 6.907], [8.681, 3.684, 9.462], [3.138, 2.239, 12.612], [2.762, 2.643, 14.135], [2.935, 6.519, 7.893], [3.412, 5.015, 9.913], [10.207, 0.818, 5.485], [3.209, 9.513, 6.356], [4.02, 6.741, 14.266], [1.88, 7.958, 11.214], [0.833, 1.382, 11.608], [2.061, 1.292, 14.782], [9.021, 1.164, 9.382], [2.65, 5.409, 5.559], [6.499, 6.269, 8.528], [4.578, 0.327, 9.681], [4.184, 0.282, 5.981], [2.167, 3.931, 6.1], [0.74, 5.577, 9.03], [8.343, 9.506, 7.997], [10.048, 2.59, 7.433], [6.11, 7.282, 9.753], [4.548, 4.484, 12.189], [9.527, 10.202, 8.895], [6.973, 4.464, 11.337], [0.786, 3.398, 5.396], [3.963, 5.68, 11.282], [2.03, 2.426, 11.354], [9.534, 9.482, 10.33], [5.252, 8.449, 9.07], [10.084, 6.525, 9.586], [2.064, 4.099, 7.734], [3.975, 9.385, 9.327], [4.4, 9.912, 15.032], [1.741, 9.798, 5.761], [8.508, 4.298, 10.938], [8.673, 8.107, 7.203], [3.147, 9.31, 7.958], [0.577, 7.572, 10.37], [7.76, 10.177, 12.111], [10.429, 8.221, 13.462], [3.262, 2.797, 5.695], [2.335, 5.307, 8.805], [7.363, 7.946, 10.536], [9.234, 7.985, 12.368], [5.74, 3.435, 11.707], [1.413, 8.67, 12.637], [0.245, 10.005, 6.295], [3.857, 2.879, 22.545], [2.836, 4.398, 17.59], [2.627, 9.596, 18.087], [1.416, 2.878, 22.605], [5.926, 9.84, 16.891], [2.565, 4.628, 22.18], [9.065, 8.127, 20.591], [0.605, 1.007, 18.463], [-0.024, 6.377, 21.081], [9.106, 9.883, 22.541], [1.392, 3.581, 14.251], [2.518, 6.964, 17.681], [3.861, 3.173, 15.181], [-0.006, 9.6, 18.936], [2.692, 6.629, 11.799], [9.105, 2.882, 22.544], [6.664, 2.88, 22.598], [2.564, 1.128, 22.179], [6.345, 1.13, 20.78], [5.08, 6.334, 18.966], [7.811, 4.629, 22.172], [1.004, 4.748, 18.268], [1.415, 9.876, 22.604], [-0.022, 2.88, 21.075], [9.068, 1.136, 20.587], [0.439, 2.391, 15.818], [4.175, 2.933, 17.279], [9.718, 8.253, 16.685], [4.642, 0.971, 16.965], [7.182, 10.376, 15.309], [2.564, 8.126, 22.181], [7.8, 9.51, 17.646], [8.802, 7.919, 18.485], [5.226, 6.38, 21.071], [6.341, 4.63, 20.781], [7.812, 8.129, 22.173], [5.039, 8.026, 16.82], [6.365, 4.923, 18.537], [3.817, 1.13, 20.593], [5.29, 9.642, 18.872], [6.665, 6.38, 22.596], [3.858, 9.882, 22.55], [4.017, 8.14, 18.58], [3.816, 8.134, 20.594], [1.12, 8.382, 17.321], [7.814, 1.13, 22.17], [1.093, 1.129, 20.789], [-0.02, 9.877, 21.074], [0.063, 6.597, 18.763], [9.117, 10.246, 16.024], [0.418, 2.972, 19.03], [5.227, 2.88, 21.072], [9.255, 3.511, 12.147], [9.569, 1.587, 14.685], [9.598, 1.478, 17.244], [1.091, 4.63, 20.794], [1.417, 6.377, 22.612], [3.86, 6.38, 22.548], [2.186, 8.687, 15.571], [6.665, 9.88, 22.599], [0.737, 10.416, 16.6], [2.131, 1.844, 17.318], [9.062, 4.636, 20.588], [3.813, 4.634, 20.591], [9.106, 6.379, 22.552], [5.509, 4.548, 16.809], [1.093, 8.124, 20.792], [2.854, 10.595, 16.236], [5.226, 9.881, 21.075], [3.411, 8.484, 13.864], [5.395, 3.103, 18.892], [6.342, 8.131, 20.782], [9.44, 1.247, 12.532], [4.597, 9.228, 12.542], [0.306, 6.776, 14.009], [0.378, 4.92, 12.868], [0.173, 4.194, 16.623], [1.547, 3.962, 11.435], [5.901, 0.206, 13.374], [6.179, 2.296, 12.732], [7.757, 6.308, 18.285], [3.987, 6.011, 16.214]]}, "notes_on_the_results": {"known_limit": "Where our DFT code holds a lanthanide's 4f shell in the core, it uses pslibrary's PAW files with an added f projector. That projector was set by agreement with VASP, so a repeat in VASP isn't wholly independent. "}, "run_times": ["melt and quench of 2 cells with the learned potential PET-MAD, 64 runs (154 atoms): 1,922 to 4,210 s each on 4 vCPUs (AMD EPYC, Intel Xeon).", "r²SCAN relaxation in VASP, 128 runs (154 atoms): 624 to 10,352 s each on 16 vCPUs (AMD EPYC, Intel Xeon).", "HSE06 single point in VASP, 4 runs (154 atoms): 999 to 1,909 s each on 16 vCPUs (AMD EPYC, Intel Xeon)."]}